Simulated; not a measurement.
{"formula": "EuIrAgH6", "space_group": "F-43m", "property": "refractive index and optical absorption", "method": {"name": "r²SCAN by independent particles, moved to HSE06's gap, without excitons, local fields, phonons or spin–orbit coupling", "program": "dft", "known_error": "In our test on PbTe, whose gap spin–orbit coupling nearly closes, this method falsely made it a solar cell of 28% efficiency."}, "notes": ["Spin–orbit coupling, which is left out, may change the gap and this spectrum.", "The onsets share the error of HSE06's gap. In our tests on three rock-salt chalcogenides of divalent europium, HSE06's gap was 1 to 1.5 eV narrower than the measured one, and we have no test on its other compounds.", "The remaining notes are on the crystal's structure and ground state.", "r²SCAN can make the volume of a compound of divalent Eu 5% too small.", "r²SCAN puts europium's filled 4f states too high, so the real gap may be much wider than r²SCAN's.", "With spin–orbit coupling a gap in r²SCAN is usually too narrow, so it needn't be nearer the real one than the gap without.", "r²SCAN can choose the wrong magnetic order, or give one to a crystal that really has none."], "caution": "Some of these results are doubtful; see the notes after them.", "structure": {"cell": {"a": 7.217}, "sites": [["Eu", "4a", 0, 0, 0], ["Ir", "4c", 0.25, 0.25, 0.25], ["Ag", "4b", 0.5, 0.5, 0.5], ["H", "24g", 0.018, 0.25, 0.25]], "relaxed_in": "r²SCAN", "starting_structure": "a calculated one, made by putting other elements into a structure from the Materials Project or the Crystallography Open Database and relaxing it with the learned potential PET-OMat"}, "values": {"refractive_index_at_long_wavelengths": 2.44, "electronic_permittivity": 5.96, "refractive_index_at_589_nm": 2.46, "abbe_number": null, "onset_of_direct_absorption_at_1_per_μm_eV": 1.74, "onset_above_band_gap_eV": 0.01, "onset_of_direct_absorption_at_10_per_μm_eV": 1.77, "direct_absorption_at_589_nm_per_μm": 14, "efficiency_of_an_ideal_solar_cell_0.5_μm_thick_by_direct_absorption_percent": 28.2}, "ground_state": {"method": "r²SCAN", "program": "dft", "energy_above_hull_meV_per_atom": 0, "magnetic_order": "ferromagnetic"}, "notes_on_the_results": {"notes": ["Spin–orbit coupling takes much of r²SCAN's gap, so this spectrum, which lacks it, may be far from the real one.", "Every transition is moved up by 1.58 eV, which makes the least direct gap 1.74 eV, as in HSE06. That is also its band gap, to within 0.02 eV.", "The transition across r²SCAN's least direct gap, at X, is weak: its Kane energy 2|p|²/m is 0.12 eV, as a mean over polarisations. That is summed over the 3 transitions within about 0.03 eV of the lowest. No transition at that point up to 3.0 eV higher has a mean Kane energy of 1 eV. But absorption is strong just above that gap, so the transition across the least direct gap doesn't describe the edge.", "Up to 9 eV, the mean ε₂, smoothed by 0.1 eV, has 5 peaks, of which the lowest in energy and the most prominent are 3.6 at 1.9 eV, 2.4 at 3.9 eV, 9.5 at 6.6 eV and 7.7 at 7.3 eV.", "Light of 589 nm lies above the direct gap, so the index there is the real part of a complex one, which we haven't tested and which can change fast with the wavelength. The index doesn't rise from 656 nm to 486, where it is 2.74 and 2.31, so it has no Abbe number.", "Sunlight (AM1.5G) offers 21.8 mA/cm² above the band gap of 1.73 eV, of which a film 500 nm thick on a mirror, with no reflection at its front, absorbs 21.5. With only the radiative loss of a perfect absorber with that gap, a film's efficiency would be 28.2%. That is as uncertain as the absorption near the edge.", "The shift exceeds the gap that it corrects, so the strength of the absorption near the edge is uncertain. Where that absorption is strong, the index is uncertain too, even at long wavelengths. In a magnet one shift for all transitions is crude, and those within an ion's own shell, which colour many such crystals, are missing. If p, d or f levels of Ir form a band edge, spin–orbit coupling mixes them, which can brighten a weak or forbidden transition, though not one that parity forbids. r²SCAN misplaces the f levels of Eu, so the transitions from or to them are unreliable."]}, "run_times": {"this_property": ["HSE06 single point with band energies (9 atoms, 4×4×4 k-mesh, bands at 1 k-point, spin-polarised): 9 s on 16 vCPUs (Intel Xeon).", "r²SCAN single point with independent-particle optics (9 atoms, 8×8×8 k-mesh, 74 bands, k·p interpolation between the k-points, spin-polarised): 59 s on 4 vCPUs (Intel Xeon).", "r²SCAN single point with independent-particle optics (9 atoms, 8×8×8 k-mesh, 1 k-point for the optics, 28 empty bands, spin-polarised): 42 s on 4 vCPUs (Intel Xeon).", "Together these used 9.1 vCPU-minutes."]}}